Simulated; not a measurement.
{"formula": "Pr2Br5", "space_group": "P2_1/m", "property": "magnetic ground state among collinear orders", "method": {"name": "r²SCAN+rVV10", "program": "our DFT code", "known_error": "On insulators without a U in our tests, it told rightly whether a magnet has a net moment or is an antiferromagnet in 124 of 135, missed measured ordered moments by 0.4 μB on average, and gave an order to 9 of 22 that really have none. Its competing phases and elements may have used one too. Put on one zero, their energies agreed within 0.13 meV per atom in nine of ten, but about one magnetic run in fifty ended in another state."}, "notes": ["The moments are spins alone, and a site's is that within a sphere whose radius is about 0.4 of its atom's shortest bond.", "A label such as Pr1 counts that element's sites, in the structure's order.", "Pr is calculated as trivalent, with its 4f electrons held in the core, so their moment and levels are left out. Its PAW file is pslibrary's, regenerated with an added f projector that was set by agreement with VASP."], "caution": "Some of these results are doubtful; see the notes after them.", "structure": {"cell": {"a": 7.809, "b": 4.186, "c": 13.334, "beta": 91.17}, "sites": [["Pr", "2e", 0.0754, 0.25, 0.3404], ["Pr", "2e", 0.576, 0.25, 0.8387], ["Br", "2e", 0.149, 0.25, 0.1187], ["Br", "2e", 0.1711, 0.25, 0.7291], ["Br", "2e", 0.4568, 0.25, 0.3236], ["Br", "2e", 0.6509, 0.25, 0.0695], ["Br", "2e", 0.8072, 0.25, 0.51]], "relaxed_in": "r²SCAN+rVV10", "starting_structure": "a calculated one from the Materials Project"}, "values": {"magnetic_order_without_4f_moments": "antiferromagnetic", "kind_of_order_is_decided_in_this_method": false, "net_moment_without_4f_moments_μB_per_formula_unit": 0.0, "site_moments_without_4f_moments_μB": {"Pr1": [0.18, -0.18], "Pr2": [0.15, -0.15]}, "list_of_orders": [{"order": "the ground state's order (spins opposed in none of the Pr1–Pr1 pairs at 4.91 Å, none of the Pr2–Pr2 pairs at 4.95 Å and all of the Pr1–Pr2 pairs at 5.96 Å)", "energy_meV_per_magnetic_atom": -0.8}, {"order": "spins opposed in none of the Pr1–Pr1 pairs at 4.91 Å, all of the Pr2–Pr2 pairs at 4.95 Å and all of the Pr1–Pr2 pairs at 5.96 Å", "energy_meV_per_magnetic_atom": -0.8}, {"order": "spins opposed in all of the Pr1–Pr1 pairs at 4.91 Å, all of the Pr2–Pr2 pairs at 4.95 Å and all of the Pr1–Pr2 pairs at 5.96 Å", "energy_meV_per_magnetic_atom": -0.6}, {"order": "parallel spins", "energy_meV_per_magnetic_atom": 0}]}, "ground_state": {"method": "r²SCAN+rVV10", "program": "our DFT code", "energy_above_hull_meV_per_atom": 0}, "notes_on_the_results": {"notes": ["By their coarse meshes of k-points, the list's energies can be several meV off.", "Its only moments lie outside the 4f shells of Pr. The real crystal's order would be set by the 4f moments, which are left out.", "The magnetic order is undecided, since the lowest states are too close to rank with confidence. One of them has a net moment of 1.0 μB per formula unit, and the values are for another. Spins are parallel out to 4.95 Å, and opposed in all of the Pr1–Pr2 pairs at 5.96 Å and in none at 7.27 Å. The spins form (101) layers 1.1 to 5.5 Å apart, two up and two down.", "This is the lowest state found from 20 collinear starts. The list's distances and energies, per Pr, are from rougher runs with fewer k-points, on the structure relaxed from parallel spins. With the full k-points, and relaxed only where that promised a gain, this state lies 0.8 meV per Pr below parallel spins. Relaxing this order promised next to no gain, so its structure is the one to which the parallel start relaxed. The gap depends on the order: in r²SCAN+rVV10 and on the same k-points, another state, with a net moment of 1.0 μB per formula unit, has a gap that is 0.24 eV narrower. The list leaves out further states, from −0.6 up.", "Where a spin is spread over several atoms, as here, the gap in r²SCAN+rVV10 was typically about half of HSE06's in our tests."]}}